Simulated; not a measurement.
{"formula": "Cs3Sc3TiS8", "space_group": "R-3m", "property": "Bader charges", "method": {"name": "r²SCAN+rVV10, with Bader's analysis of the density", "program": "our DFT code", "known_error": "In our tests on over 100 crystals, our DFT code's and VASP's mean charges of an element differed by 0.01 e in the median, and by about 0.3 e at most, in perchlorates, where our DFT code's match a calculation with all the electrons."}, "notes": ["Sites are numbered by element in the order of the structure's list, and are given only where an element's atoms differ by 0.05 e or more.", "A Bader charge is not an oxidation state: in a salt it's usually smaller, and in an alloy it also counts how the atoms share the space.", "Our own script averages the atoms' charges, and gives any maximum of the density on a bond between two like atoms of a non-metal or metalloid to those atoms.", "The remaining notes are on the crystal's structure and ground state.", "The gap in r²SCAN+rVV10 is typically 20 to 30% too narrow, by our tests."], "structure": {"cell": {"a": 7.478, "c": 24.234}, "sites": [["Cs", "9d", 0.5, 0, 0.5], ["Sc", "9e", 0.5, 0, 0], ["Ti", "3a", 0, 0, 0], ["S", "6c", 0, 0, 0.2755], ["S", "18h", 0.1598, 0.8402, 0.0566]], "relaxed_in": "r²SCAN+rVV10", "starting_structure": "a calculated one from the Alexandria database"}, "values": {"mean_charges_e": {"Cs": 0.8, "Sc": 1.88, "Ti": 1.92, "S": -1.25}, "charges_of_unlike_sites_e": {"S1": -1.32, "S2": -1.22}, "mean_basin_volumes_Å3": {"Cs": 33.6, "Sc": 10.1, "Ti": 9.2, "S": 29.8}}, "ground_state": {"method": "r²SCAN+rVV10", "program": "our DFT code", "energy_above_hull_meV_per_atom": 47, "magnetic_order": "none"}, "notes_on_the_results": {"notes": ["The basins leave out 3% of the cell, where the density is under 0.001 electrons per bohr³."]}, "run_times": {"this_property": ["Our DFT code, r²SCAN+rVV10 single point with Bader charges (15 atoms, 100 k-points): 45 s on 4 vCPUs (Intel Xeon)."]}}